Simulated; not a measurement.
{"formula": "Lu2Co3Ga9", "space_group": "Cmcm", "property": "orbital make-up of the electronic states", "method": {"name": "r²SCAN, with Löwdin's projections of the states", "program": "our DFT code", "known_error": "In our tests on 61 crystals, our DFT code and VASP agreed within 0.05 eV on a centre and 1 point on a share nine times in ten, but another choice of orbitals often changes a share by 10 to 60% of itself, and typically moves a centre by 0.1 eV, or by 0.3 for an early metal's d and 0.7 for a metal's p."}, "notes": ["Our DFT code projects the states on free atoms' orbitals, made orthogonal by Löwdin's method, and our own script averages over energy, so counts and shares are approximate.", "A shell's centre is the mean energy of the middle 80% of its filled states, over all its element's atoms, and its marks are the means around their 10% and 90% points. Its count includes its share of the bonds, so a formally empty shell has one too.", "Energies are from the Fermi level, and states are counted down to −12 eV, or −17 for Lu 5d, Ga 4s and Ga 4p. A shell may have gaps between its marks, so its centre is a mean and needn't be a level. Weight in a distant band can pull a mark far out, and the centre too.", "Densities of states are of both spins, and are converged to about 5%, except beside narrow peaks and in dips. Those at the Fermi level are averaged over about 0.1 eV, so beside a steep edge they take in its tail.", "The rest of the states lies in shells that aren't named, such as most elements' outer s, or in no orbital, as between the atoms. Most metals' empty p shells aren't projected on, so their neighbours' counts and shares take in part of that weight.", "The d shell of Lu is wide enough to take in part of the neighbours' states, so its weight in the filled states and at the Fermi level can be too high.", "r²SCAN puts Lu's filled 4f levels too high, so their centre is too shallow.", "These states are calculated without spin–orbit coupling, which would split Lu 4f."], "structure": {"cell": {"a": 12.512, "b": 7.242, "c": 9.26}, "sites": [["Lu", "8g", 0.1647, 0.1673, 0.25], ["Co", "4a", 0, 0, 0], ["Co", "8e", 0.3288, 0, 0], ["Ga", "4c", 0, 0.8797, 0.25], ["Ga", "8f", 0, 0.3341, 0.0614], ["Ga", "8g", 0.1076, 0.5572, 0.25], ["Ga", "16h", 0.1669, 0.167, 0.5716]], "relaxed_in": "r²SCAN", "starting_structure": "a calculated one from the Materials Project"}, "values": {"filled_shells": {"Lu 5d": {"electrons_per_atom": 2.5, "centre_eV": -2.98, "lower_mark_eV": -7.7, "upper_mark_eV": -0.5}, "Lu 4f": {"electrons_per_atom": 14.0, "centre_eV": -4.93, "lower_mark_eV": -5.0, "upper_mark_eV": -4.9}, "Co 3d": {"electrons_per_atom": 8.0, "centre_eV": -1.5, "lower_mark_eV": -3.1, "upper_mark_eV": -0.6}, "Ga 4s": {"electrons_per_atom": 1.0, "centre_eV": -6.76, "lower_mark_eV": -10.5, "upper_mark_eV": -2.7}, "Ga 4p": {"electrons_per_atom": 2.2, "centre_eV": -3.89, "lower_mark_eV": -8.9, "upper_mark_eV": -0.9}}, "states_at_the_fermi_level_per_eV_per_atom": 0.34, "mean_states_per_eV_per_atom_in_ranges_from_the_fermi_level": {"−1.5 to 0 eV": 0.92, "−0.3 to 0 eV": 0.45, "0 to 0.3 eV": 0.26, "0 to 1.5 eV": 0.29}, "shares_at_the_fermi_level_percent": {"Co 3d": 44, "Ga 4p": 29, "Lu 5d": 19, "Ga 4s": 4, "the rest": 3}, "states_at_the_fermi_level_per_eV_per_atom_of_its_element": {"Lu 5d": 0.44, "Lu 4f": 0.002, "Co 3d": 0.69, "Ga 4s": 0.023, "Ga 4p": 0.15}}, "ground_state": {"method": "r²SCAN", "program": "our DFT code", "energy_above_hull_meV_per_atom": 0, "magnetic_order": "none"}, "notes_on_the_results": {"notes": ["Within 1.5 eV of the Fermi level the density of states, per eV and atom and averaged over about 0.1 eV, is highest (1.77) at −1.20 eV. It stays above half of that from −1.78 to −0.73 eV, which reaches beyond those 1.5 eV. Within 1.5 eV of the Fermi level it is lowest (0.071) at +0.75 eV."]}, "run_times": {"this_property": ["Our DFT code, r²SCAN single point with density of states (28 atoms, 144 k-points, 847-point k-mesh for the density of states): 2.9 min on 16 vCPUs (AMD EPYC)."]}}